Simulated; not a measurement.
{"formula": "CaTiN2", "space_group": "Pmmn", "property": "Seebeck coefficient against doping and temperature", "of": {"carriers": "electrons"}, "method": {"name": "Boltzmann equation at a constant relaxation time, on r²SCAN's bands with spin–orbit coupling", "program": "The DFT code and BoltzTraP2 26.3.1"}, "notes": ["BoltzTraP2 interpolated the bands from 238 k-points that symmetry leaves distinct, and misses further points near the edges by about 1 meV.", "Each mass is that of one parabolic band with as many electrons and the same conductivity or Seebeck coefficient. Those are of the electrons alone, and count the undoped crystal's own among them.", "While one sign of carrier conducts, the coefficient depends on how the relaxation time changes with energy, and not on its length. The second set of values has scattering in proportion to the density of states, which in doped crystals missed measurements by more, nearly always falling short, and sometimes had the wrong sign.", "The highest power factor is sought among the dopings of 10¹⁷ to 10²¹ per cm³ that give the coefficient the carriers' own sign, and leave the Fermi level within 0.5 eV of the gap.", "Doping only moves the Fermi level in the static crystal's bands, which is crude at 10²¹ per cm³. Phonon drag and polarons are left out, and whether the crystal can be so doped or so heated isn't calculated."], "caution": "Some of these results are doubtful; see the notes after them.", "structure": {"origin_choice": 2, "cell": {"a": 3.633, "b": 3.905, "c": 7.53}, "sites": [["Ca", "2a", 0.25, 0.25, 0.1503], ["Ti", "2a", 0.25, 0.25, 0.5926], ["N", "2a", 0.25, 0.25, 0.8362], ["N", "2b", 0.25, 0.75, 0.5248]], "relaxed_in": "r²SCAN", "starting_structure": "a measured one from the Crystallography Open Database"}, "values": {"net_doping_per_cm3": [1e+18, 1e+19, 1e+20, 1e+21], "seebeck_coefficient_microvolt_per_K": {"300 K": [-472, -274, -87, null], "600 K": [-533, -335, -140, null], "900 K": [-559, -371, -175, null]}, "seebeck_coefficient_with_scattering_by_density_of_states_microvolt_per_K": {"300 K": [-461, -264, -78, null], "600 K": [-520, -322, -126, null], "900 K": [-547, -354, -157, null]}, "seebeck_coefficient_by_axis_microvolt_per_K": {"a": {"300 K": [-471, -273, -86, null], "600 K": [-532, -334, -139, null], "900 K": [-559, -370, -174, null]}, "b": {"300 K": [-473, -274, -87, null], "600 K": [-534, -336, -142, null], "900 K": [-561, -373, -178, null]}, "c": {"300 K": [-392, -201, -126, null], "600 K": [-541, -354, -198, null], "900 K": [935, -223, -283, null]}}, "conductivity_over_relaxation_time_1e18_per_ohm_m_s": {"300 K": [0.077, 0.77, 7.2, null], "600 K": [0.071, 0.71, 6.7, null], "900 K": [0.067, 0.66, 6.3, null]}, "conductivity_over_relaxation_time_by_axis_1e18_per_ohm_m_s": {"a": {"300 K": [0.13, 1.3, 12, null], "600 K": [0.12, 1.2, 11, null], "900 K": [0.11, 1.1, 10, null]}, "b": {"300 K": [0.1, 1.0, 9.5, null], "600 K": [0.095, 0.95, 9.0, null], "900 K": [0.09, 0.88, 8.5, null]}, "c": {"300 K": [7.7e-06, 6.6e-05, 0.00037, null], "600 K": [5.4e-06, 5.2e-05, 0.00052, null], "900 K": [0.00012, 7.1e-05, 0.00067, null]}}, "undoped_seebeck_coefficient_microvolt_per_K": {"600 K": -282, "900 K": -172}, "undoped_seebeck_coefficient_with_scattering_by_density_of_states_microvolt_per_K": {"600 K": -409, "900 K": -400}, "undoped_seebeck_coefficient_by_axis_microvolt_per_K": {"a": {"600 K": -376, "900 K": -221}, "b": {"600 K": -301, "900 K": -188}, "c": {"600 K": 1097, "900 K": 828}}, "undoped_conductivity_over_relaxation_time_1e18_per_ohm_m_s": {"600 K": 0.00018, "900 K": 0.011}, "undoped_conductivity_over_relaxation_time_by_axis_1e18_per_ohm_m_s": {"a": {"600 K": 0.00028, "900 K": 0.017}, "b": {"600 K": 0.00023, "900 K": 0.014}, "c": {"600 K": 2.2e-05, "900 K": 0.0011}}, "undoped_carriers_of_each_sign_per_cm3": {"600 K": 1600000000000000.0, "900 K": 1e+17}, "fermi_level_above_the_conduction_band_bottom_eV": {"300 K": [-0.09, -0.03, 0.07, null], "600 K": [-0.22, -0.1, 0.06, null], "900 K": [-0.36, -0.18, 0.03, null]}, "conductivity_mass_in_electron_masses": {"300 K": [0.36, 0.37, 0.39, null], "600 K": [0.39, 0.4, 0.42, null], "900 K": [0.43, 0.43, 0.45, null]}, "seebeck_mass_in_electron_masses": {"300 K": [0.85, 0.82, 0.66, null], "600 K": [0.68, 0.67, 0.6, null], "900 K": [0.6, 0.6, 0.56, null]}, "highest_power_factor_over_relaxation_time_1e10_W_per_m_K2_s": {"300 K": 7.4, "600 K": 14, "900 K": 19}, "doping_at_that_power_factor_per_cm3": {"300 K": 3e+19, "600 K": 7e+19, "900 K": 1e+20}, "seebeck_coefficient_at_that_power_factor_microvolt_per_K": {"300 K": -170, "600 K": -172, "900 K": -175}, "gap_of_these_bands_eV": 1.09}, "ground_state": {"method": "r²SCAN", "program": "dft", "energy_above_hull_meV_per_atom": 0, "magnetic_order": "none"}, "notes_on_the_results": {"notes": ["The undoped crystal's own electrons and holes change the coefficient by 10 μV/K or more up to 10¹⁸ per cm³ at 900 K, and the second set's often at heavier doping and lower temperature too. Those values hang on the gap, and on giving electrons and holes the same relaxation time. r²SCAN usually makes a gap too narrow. HSE06 gives these bands a gap of 1.84 eV.", "The bands have a gap of 1.09 eV, against a gap of 1.09 eV without spin–orbit coupling.", "Within 0.3 eV of their bottom, the conduction bands have minima at Γ (one valley).", "The undoped values hang on the gap, and the coefficient above all on the assumption that electrons and holes have the same relaxation time. At 600 K they hold only for a perfect crystal, since a real one's defects can outnumber so few carriers. At 600 K the coefficient can be tens of μV/K off, since the sums count no state over 18 kT from the Fermi level. At 300 K the gap is too wide for the sums to give them.", "A null Seebeck coefficient at one doping is where the Fermi level would lie over 0.5 eV beyond the gap, which wasn't calculated.", "The values without an axis are for grains of all orientations side by side. It can conduct under 5% as well along c as it does at best, so the coefficient there is of little use, and a few carriers of the other sign can set it.", "The remaining notes are on the crystal's structure and ground state.", "At its size, the gap in r²SCAN is typically 20 to 40% too narrow, by our tests, and can be under half the real one."], "on_the_method": {"known_error": "In our only tests with gaps over 1 eV in r²SCAN, on three oxides and TiCoSb, whose gaps reach 2.2 eV, it fell short of all 14 measured coefficients, typically by a third."}}, "run_times": {"this_property": ["r²SCAN+SOC single point with band energies, 3 runs (8 atoms, 100 k-points): from 11 s (bands at 80 k-points) to 14 s (bands at 72 k-points) on 16 vCPUs (AMD EPYC), summing to 36 s.", "BoltzTraP2, band interpolation and Boltzmann transport (8 atoms, 6 bands, 238 irreducible k-points): 6 s on 4 vCPUs (Intel Xeon).", "BoltzTraP2, band interpolation and search for valleys (8 atoms, 6 bands, 238 irreducible k-points): 4 s on 4 vCPUs (Intel Xeon).", "Together these used 10 vCPU-minutes."]}}